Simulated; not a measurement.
{"formula": "NbRh4In3", "space_group": "I4/mmm", "property": "optical response and colour of a metal", "method": {"name": "r²SCAN", "program": "dft", "known_error": "In our tests on 21 metals, its reflectance near 633 nm missed the measured one by 4 percentage points in the median, but by 19 to 28 in copper, TiN and AuAl₂, and in an earlier test by 38 in VN."}, "notes": ["The spectrum is that of independent particles, without local fields or spin–orbit coupling. The free electrons' damping isn't calculated, but taken as 0.1 eV. The transitions between bands are smeared by 0.1 eV, and their lifetimes, which would smooth peaks and dips, are left out.", "A reflectance is a flat surface's at normal incidence, and the colour is that of its mirror reflection in daylight. They and ε are means over polarisations. The film is free-standing and has that mean ε, and the sunlight is AM1.5G. The sphere is far smaller than the wavelength, and a value for a range is a mean over photon energy.", "The lowest plasmon is taken as the first energy at which ε₁ rises through zero with an ε₂ under 2, or under 5 if that zero is sharp. The strongest peak of energy loss can lie far higher. Over 8 eV ε₁ often grazes zero, so the plasmon can be many eV wide, and another zero could have counted. Its energy hasn't been tested against measurement."], "structure": {"cell": {"a": 4.291, "c": 14.184}, "sites": [["Nb", "2a", 0, 0, 0], ["Rh", "8g", 0, 0.5, 0.1196], ["In", "2b", 0, 0, 0.5], ["In", "4e", 0, 0, 0.2512]], "relaxed_in": "r²SCAN", "starting_structure": "a calculated one from the Alexandria database"}, "values": {"unscreened_plasma_energy_of_free_electrons_eV": 2.5, "least_unscreened_plasma_energy_over_polarisations_eV": 2.28, "polarisation_of_plasmon_and_onset": "across c", "lowest_plasmon_eV": 13.06, "interband_onset_eV": null, "reflectance_percent": {"450 nm": 57, "550 nm": 58, "633 nm": 56, "650 nm": 56}, "permittivity_at_633_nm": {"ε1": 11, "ε2": 30}, "interband_ε2": {"0.5 eV": 44, "0.75 eV": 38, "1 eV": 29, "1.25 eV": 25, "1.5 eV": 25, "2 eV": 30, "3 eV": 22, "5 eV": 7.8}, "colour_CIELAB": {"L*": 80, "a*": 0, "b*": 1, "C*": 1}, "sunlight_absorbed_by_an_opaque_piece_percent": 45, "daylight_through_a_10_nm_film_percent": 15, "width_of_hyperbolic_range_eV": 0.0, "absorption_of_a_small_sphere_in_water_um2_per_um3": {"400 to 700 nm": 9.5, "700 to 1350 nm": 3.6}, "mean_interband_ε2_from_800_to_2500_nm": 31}, "ground_state": {"method": "r²SCAN", "program": "dft", "energy_above_hull_meV_per_atom": 0, "magnetic_order": "none"}, "notes_on_the_results": {"notes": ["The free electrons' plasma energy is 2.50 eV (2.6 across c and 2.3 along c). The plasmon is given for light polarised across c, where the crystal conducts best. That polarisation's ε₁ first rises through zero at 0.46 eV, but with an ε₂ of 41 that is too damped to count as a plasmon. The lowest zero that is sharp, or has little loss, is the plasmon at 13.06 eV.", "Up to 8 eV, the mean ε₂ of the transitions between bands has a local peak of 30 at 2.0 eV. For light polarised across c, the ε₂ of the transitions between bands is already over 1 at 0.3 eV, the lowest energy that is looked at, so no onset is given. A clear window, in which it stays under 1 just above the plasmon, is looked for only where the plasmon lies under 5 eV.", "At 633 nm, by axis, ε is 16 + 24i across c and 0.58 + 42i along c. Depending on the polarisation, it reflects 52% across c and 65% along c, a contrast of 13 points.", "The absorption of a small sphere of it in water has no strong, clear peak between 0.5 and 5 eV, but rises to 67 μm² per μm³ by 5 eV. The sphere's plasmon needs ε₁ near −3.5 and a small ε₂.", "From 1.98 eV to 2.95 eV, ε₁ is negative for one polarisation and positive for another, and that is the widest of several such stretches. But to count as hyperbolic it has to be larger in size than ε₂ in both, and no such range is 0.05 eV wide. Within that stretch it comes nearest at 2.36 eV, where ε is 6.9 + 25i across c and −7.4 + 28i along c."]}, "run_times": {"this_property": ["r²SCAN single point with independent-particle optics (8 atoms, 512 k-points, 126 bands, k·p interpolation between the k-points): 1.7 min on 4 vCPUs (AMD EPYC)."]}}